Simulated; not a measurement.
{"formula": "CaAl6", "space_group": "P4/nbm", "property": "electric field gradients and quadrupole couplings", "method": {"name": "r²SCAN", "program": "dft", "known_error": "In our tests on 74 crystals, 83 quadrupole couplings of various elements lay typically 10% from the measured ones, and within 25% four times in five, though small ones can be far off."}, "notes": ["The gradients are for atoms at rest. Vzz is the tensor's principal value of largest size. A coupling is the size of eQVzz/h, for the isotope's tabulated quadrupole moment Q (Stone, IAEA, INDC(NDS)-0833, 2021). A site's number counts its element's sites in the structure's order."], "caution": "Some of these results are doubtful; see the notes after them.", "values": {"sites": {"Ca": {"Vzz_1e21_V_per_m2": 0.14, "asymmetry": 0.0, "isotope": "43Ca", "quadrupole_coupling_size_MHz": 0.133, "highest_NQR_line_MHz": 0.029}, "Al1": {"Vzz_1e21_V_per_m2": -0.6, "asymmetry": 0.0, "Vzz_axis": "along c (towards a neighbouring Al)", "isotope": "27Al", "quadrupole_coupling_size_MHz": 2.12, "highest_NQR_line_MHz": 0.636}, "Al2": {"Vzz_1e21_V_per_m2": -2.33, "asymmetry": 0.69, "Vzz_axis": "towards a neighbouring Al", "isotope": "27Al", "quadrupole_coupling_size_MHz": 8.26, "highest_NQR_line_MHz": 2.3}}}, "structure": {"origin_choice": 2, "cell": {"a": 5.901, "c": 8}, "sites": [["Ca", "2c", 0.75, 0.25, 0], ["Al", "4g", 0.25, 0.25, 0.1625], ["Al", "8m", 0.0735, 0.9265, 0.3569]], "relaxed_in": "r²SCAN", "starting_structure": "a calculated one from the Alexandria database"}, "ground_state": {"method": "r²SCAN", "program": "dft", "energy_above_hull_meV_per_atom": 77, "magnetic_order": "none"}, "notes_on_the_results": {"notes": ["By Löwdin's projections, Al1's p orbital along the axis of Vzz holds 0.79 electrons, and the two across it 0.79 each on average; Al2's p orbital along the axis of Vzz holds 0.78 electrons, and the two across it 0.63 each on average. These counts move charge from anions to cations, so they compare only between sites with like neighbours, and to about 0.03 electron. In our tests an imbalance of under 0.2 electron followed the gradient poorly.", "At Ca, a coarser mesh of k-points may change the gradient by up to a quarter, or by 0.04 × 10²¹ V/m² where it is small."]}, "run_times": {"this_property": ["r²SCAN single point with electric field gradients (14 atoms, 648 k-points): 6 s on 16 vCPUs (AMD EPYC).", "r²SCAN single point with electric field gradients (14 atoms, 360 k-points): 8 s on 4 vCPUs (AMD EPYC).", "r²SCAN single point (14 atoms, 360 k-points): 13 s on 4 vCPUs (AMD EPYC).", "Together these used 3.0 vCPU-minutes."]}}